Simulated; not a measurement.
{"formula": "Se0.938Fe0.062O2", "space_group": "P4_2/mbc", "property": "random alloy", "of": {"alloy": "Se1-xFexO2", "x": 0.062}, "method": {"name": "r²SCAN+rVV10 on a special quasirandom cell of 48 atoms, at 0 K and without the entropy of mixing; the gap is HSE06's without spin–orbit coupling, from that cell's highest filled level to its lowest empty one", "program": "The DFT code, and icet 4.0 for the arrangement", "known_error": "In our tests on 44 magnetic insulators of 3d metals, HSE06 missed the measured gap, mostly an edge of absorption, by 0.7 eV on average, and was usually too wide."}, "notes": ["The gap is that of one small arrangement, whose outermost levels may lie on a few atoms, so it can differ in a larger cell.", "In our tests two codes' mixing energies differed by up to 1.3 meV per atom, which here would be 0.07 eV in the interaction parameter.", "Without a U, r²SCAN's gap in a compound with moments on an open d shell can be several times too narrow, or missing.", "HSE06 can hold up the moments of an open d shell, and open a false gap in a compound that is really a metal, or make a real gap far too wide.", "r²SCAN+rVV10 can choose the wrong magnetic order for an end member, or give one to a crystal that really has none.", "The cell holds a single Fe atom, so it shows an isolated impurity and no clusters.", "The distances are means over each shared site's 3 nearest atoms in the structure that is given, and leave out any bond that the cell has formed since."], "caution": "Some of these results are doubtful; see the notes after them.", "values": {"band_gap_eV": 1.83, "mixing_energy_meV_per_atom": 31.1, "interaction_parameter_eV_per_shared_site": 1.591, "formation_energy_eV_per_atom": -0.766, "net_spin_moment_μB_per_atom": 0.08, "mean_sizes_of_spin_moments_in_atomic_spheres_μB": {"Fe": 2.99}, "density_g_per_cm3": 4.21, "volume_Å3_per_atom": 14.39, "volume_above_vegards_law_percent": 1.6, "mean_lengths_of_the_given_structures_bonds_Å": {"Se–O": 1.76, "Fe–O": 1.85}}, "structure": {"cell": {"a": 8.224, "c": 5.132}, "sites": [[{"Se": 0.938, "Fe": 0.062}, "8h", 0.133, 0.2115, 0], ["O", "8g", 0.3656, 0.8656, 0.25], ["O", "8h", 0.0651, 0.8199, 0]], "relaxed_in": "r²SCAN+rVV10", "starting_structure": "one between the relaxed SeO2 and FeO2, both begun in the structure of SeO2, which is a measured one from the Crystallography Open Database"}, "ground_state": {"method": "r²SCAN+rVV10", "program": "dft", "energy_above_hull_meV_per_atom": 37}, "notes_on_the_results": {"notes": ["Those differ slightly, which adds to the error of any difference between the runs, and can by itself fail a check.", "The cell didn't keep the structure that is given, since its atoms moved up to 1.2 Å from their sites and it was strained by 5%, so its values are those of a distorted form.", "FeO2 relaxes far from this structure, into space group P4_2/mnm, and the mixing energy and Vegard's law are taken from that form.", "Among measured and predicted phases the hull is of SeO2 (P4_2/mbc), Fe2(SeO3)3 (P6_3/m) and Fe2(SeO4)3 (P2_1/c), and lies 6 meV per atom below those end members.", "The cell's spins were started in the ferrimagnetic order that was found for FeO2. No other start was tried, so a lower state may exist, and a real alloy's spins may be disordered. The mixing energy is taken from each end member's own lowest state, which for SeO2 has no moments.", "One atom has most of the cell's spin, so the net moment is an isolated impurity's, and tells of no order.", "The structure is the supercell's average, in SeO2's symmetry, and the atoms lie up to 1.16 Å from its sites. A learned potential took the relaxation's first steps, and DFT finished it.", "The formation energy is relative to trigonal Se, ferromagnetic bcc Fe and O₂ molecules."]}, "run_times": {"this_property": ["r²SCAN+rVV10 single point (24 atoms, 24 k-points, spin-polarised): 12 s on 4 vCPUs (AMD EPYC 9R45).", "r²SCAN+rVV10 relaxation (24 atoms, 24 k-points, 10 steps): 58 s on 4 vCPUs (Intel Xeon Platinum 8259CL).", "r²SCAN+rVV10 relaxation (24 atoms, 128 k-points, 2 steps): 3 s on one H100 GPU.", "r²SCAN+rVV10 single point with band energies, 2 runs (24 atoms, 24 k-points): 9 s (bands at 38 k-points) and 16 s (bands at 18 k-points) on 16 vCPUs (Intel Xeon).", "The learned potential PET-OMat, first guess at the structure, which DFT may not use (24 atoms): 19 s on 4 vCPUs (AMD EPYC).", "r²SCAN+rVV10 single point, 5 runs (24 atoms): from 9 s (54 k-points, light settings) to 24 s (36 k-points, spin-polarised) on 4 vCPUs (AMD EPYC), summing to 80 s.", "r²SCAN+rVV10 single point, 119 runs (spin-polarised): from 7 s (24 atoms, 54 k-points, light settings) to 2.0 min (48 atoms, 4×4×4 k-mesh) on 16 vCPUs, summing to 33 min.", "r²SCAN+rVV10 relaxation, 38 runs (spin-polarised): from 10 s (24 atoms, 54 k-points, 2 steps) to 4.1 min (24 atoms, 108 k-points, 24 steps) on 16 vCPUs (AMD EPYC), summing to 41 min.", "r²SCAN+rVV10 relaxation, with its SCF unconverged, 2 runs (24 atoms, 150 k-points, spin-polarised): 5.8 to 8.2 min each on 16 vCPUs (AMD EPYC).", "r²SCAN+rVV10 relaxation, 2 runs (24 atoms, 150 k-points, spin-polarised, 40 steps): 75 to 90 min each on 32 vCPUs (AMD EPYC).", "r²SCAN+rVV10 single point (24 atoms, 36 k-points, spin-polarised): 4.7 min on 16 vCPUs (AMD EPYC).", "r²SCAN+rVV10 single point with band energies, 6 runs (spin-polarised): from 25 s (24 atoms, 160 k-points, bands at 25 k-points) to 3.3 min (48 atoms, 4×4×4 k-mesh, bands at 76 k-points) on 16 vCPUs (AMD EPYC), summing to 9.7 min.", "The learned potential PET-OMat, relaxations of the shaken end members, with the choice of their supercell (48 atoms): 37 s on 4 vCPUs (AMD EPYC).", "icet and the learned potential PET-OMat, search for a special quasirandom structure, and its relaxation to start DFT from (48 atoms): 87 s on 4 vCPUs (AMD EPYC).", "r²SCAN+rVV10 relaxation, unconverged (48 atoms, 3×3×3 k-mesh, spin-polarised, 6 steps): 2.5 min on 16 vCPUs (AMD EPYC).", "HSE06 single point with band energies (48 atoms, 12 k-points, bands at 2 k-points, spin-polarised): 2.1 min on 32 vCPUs (AMD EPYC).", "Together these used 117 vCPU-hours and 3 s of an H100.", "Its runs, timed or not, include those on its pure end members."]}}